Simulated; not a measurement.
{"formula": "GeTe", "space_group": "R3m", "property": "a dopant's or impurity's charge states, levels and formation energy", "of": {"defect": "interstitial Zn"}, "series": ["Guests between the atoms in GeTe (R3m)", "Zn between the atoms in different crystals"], "results": {"r²SCAN+rVV10": {"method": {"name": "r²SCAN+rVV10 supercell at one k-point, searched from several starting structures in PBEsol, corrected for its size, and set against HSE06's band edges, with the energies of the states that are stable or nearly so from a larger supercell of 100 atoms at four k-points", "program": "VASP 6.6.1 for the supercells and the alignment of the band edges, and our DFT code for the host's permittivities, gap in HSE06 and competing phases, with our own scripts for the search, the relaxations and the size correction", "known_error": "As it's run here, against 10 measured levels of interstitials (all in Si or Ge), this method was 0.08 eV off on average, or 7% of the gap (18% at worst), where guessing mid-gap is 27% off. Any that it didn't find in the gap (2) count as at its edge. That passed our mark. For impurities of all sorts it missed our pass mark in Ge, since it lacked over a fifth of the levels and it often mistook the change from one guest to another: 29 levels were 24% of the gap off on average, and mostly too high. The tests of the method as it's run here weren't blind: the calculation, and our rules for which values count, were refined after results on those cases had been seen, though nothing was fitted to them. Formation energies were checked only for 8 interstitial 3d metals in Si, and were 0.43 eV (16%) from measured ones on average, and mostly too low.", "formation_energies": "They are VASP's, all lowered by 0.04 eV, which is our DFT code's difference from it on single points at a charge of +2, each with its own elements. That is because VASP's PAW files here are lighter."}, "values": {"host_band_gap_in_HSE06_eV": 0.72, "stable_charges": [2, 0], "further_charges_may_be_stable": true, "transition_levels": [{"charges": "+2/0", "above_valence_band_eV": 0.37, "below_conduction_band_eV": 0.35}], "formation_energy_with_fermi_level_at_valence_band_top_eV": {"+2": 1.74, "+1": 2.36, "0": 2.48}, "formation_energy_with_fermi_level_in_mid_gap_eV": 2.46, "growth_for_these_energies": {"favours_the_defect": "most", "chemical_potentials_from_elements_at_0_K_eV": {"Zn": -0.98}, "in_equilibrium_with": ["elemental Ge", "solid ZnTe from the Materials Project"]}}, "bader_charges": {"method": "Bader's partition of r²SCAN+rVV10's density in our DFT code, on VASP's structures and spins, in units of e. They are usually much smaller than formal charges.", "by_the_cell's_charge": {"+2": {"guest": 0.51, "nearest_neighbours": [{"element": "Ge", "count": 2, "mean_charge": 0.34, "in_the_perfect_crystal": 0.39}, {"element": "Te", "count": 3, "mean_charge": -0.38, "in_the_perfect_crystal": -0.39}]}, "0": {"guest": 0.44, "nearest_neighbours": [{"element": "Ge", "count": 1, "mean_charge": 0.1, "in_the_perfect_crystal": 0.39}, {"element": "Te", "count": 3, "mean_charge": -0.44, "in_the_perfect_crystal": -0.39}]}}}, "second_code": {"method": "Our DFT code repeated the stable states in r²SCAN+rVV10 as single points on VASP's structures and spins, with its own PAW files and its own energies of the elements. It then searched each for a lower electronic state, with the spin free and the atoms held. The structures, the band edges, any change in a larger supercell and any hydrogen-like estimate are taken from the first calculation, so those aren't checked.", "levels_above_valence_band": {"(+2/0)": {"VASP_eV": 0.37, "dft_eV": 0.38, "difference_as_percent_of_the_gap": 1.7}}, "formation_energy_from_the_elements_in_mid_gap": {"VASP_eV": 1.51, "dft_eV": 1.48, "difference_as_percent": -2.4}, "search_by_charge": {"+2": "It found no state more than 0.05 eV lower.", "0": "It found no state more than 0.05 eV lower."}}}, "HSE06": {"method": {"name": "HSE06 supercell at one k-point, with the atoms relaxed from where r²SCAN+rVV10 left them after a search in PBEsol, and corrected for its size, with r²SCAN+rVV10's changes of energy in a larger supercell of 100 atoms at four k-points", "program": "Our DFT code, after the semilocal runs in VASP 6.6.1, with our own scripts for the search, the relaxations and the size correction", "known_error": "As it's run here, against 9 measured levels of interstitials (all in Si or Ge), this method was 0.13 eV off on average, or 12% of the gap (28% at worst), where guessing mid-gap is 26% off. Any that it didn't find in the gap (2) count as at its edge. That missed our pass mark, since it lacked over a fifth of the levels. It gave no value for 1 more. For impurities of all sorts it missed our pass mark in Ge, since it lacked over a fifth of the levels and it often mistook the change from one guest to another: 30 levels were 24% of the gap off on average, and mostly too high. The tests of the method as it's run here weren't blind: the calculation, and our rules for which values count, were refined after results on those cases had been seen, though nothing was fitted to them."}, "values": {"host_band_gap_eV": 0.72, "stable_charges": [2, 0], "further_charges_may_be_stable": true, "transition_levels": [{"charges": "+2/0", "above_valence_band_eV": 0.38, "below_conduction_band_eV": 0.34}]}}, "DD-RSH-CAM": {"method": {"name": "DD-RSH-CAM supercell at one k-point, with the atoms relaxed from where r²SCAN+rVV10 left them after a search in PBEsol, and corrected for its size, with r²SCAN+rVV10's changes of energy in a larger supercell of 100 atoms at four k-points", "program": "Our DFT code, after the semilocal runs in VASP 6.6.1, with our own scripts for the search, the relaxations and the size correction", "known_error": "As it's run here, against 9 measured levels of interstitials (all in Si or Ge), this method was 0.23 eV off on average, or 20% of the gap (54% at worst), and mostly too high, where guessing mid-gap is 26% off. Any that it didn't find in the gap (2) count as at its edge. That missed our pass mark, since it lacked over a fifth of the levels. It gave no value for 1 more. For impurities of all sorts it missed our pass mark in Ge, since it lacked over a fifth of the levels and it often mistook the change from one guest to another: 30 levels were 23% of the gap off on average, and mostly too high. The tests of the method as it's run here weren't blind: the calculation, and our rules for which values count, were refined after results on those cases had been seen, though nothing was fitted to them."}, "values": {"host_band_gap_eV": 0.54, "stable_charges": [2, 0], "further_charges_may_be_stable": true, "transition_levels": [{"charges": "+2/0", "above_valence_band_eV": 0.27, "below_conduction_band_eV": 0.26}]}}}, "agreement": "The functionals r²SCAN+rVV10, HSE06 and DD-RSH-CAM agree that this defect can turn positive (a donor level), and that it is stable at a charge of +2 and 0. A level counts here however deep it is, and needn't dope the crystal. Further charges may be stable in each. The one level that can be compared is (+2/0): r²SCAN+rVV10, HSE06 and DD-RSH-CAM put it 51%, 53% and 50% of the way up their gaps, and differ by 3% of the gap. These results aren't independent: the hybrids start from r²SCAN+rVV10's structures and spins, or from each other's, and try no other charge, and r²SCAN+rVV10 takes HSE06's band edges.", "formation_energy_from_the_elements_in_mid_gap": {"about": "The guest comes from its element at 0 K, and any atom that it replaces returns to its own, so no compound limits their chemical potentials. The Fermi level is in the middle of HSE06's gap, and each method has its own lowest charge there. The elements have r²SCAN's structures and magnetic orders in each method, but for weak moments and moves worth under 0.05 eV, and any change that r²SCAN found in a larger supercell is added in each. Unless it's noted otherwise, the r²SCAN and rev-vdW-DF2 values are VASP's, shifted by our DFT code's difference from it on single points in r²SCAN. The HSE06 value comes from the same code and supercells as its levels, with no dispersion forces. The rev-vdW-DF2 value comes from single points in VASP on r²SCAN's structures and spins, at each charge within 0.5 eV of the lowest in r²SCAN. HSE06's and rev-vdW-DF2's formation energies haven't been checked against measurements. The charge in mid-gap is +2 in r²SCAN+rVV10, +2 in HSE06, 0 in rev-vdW-DF2.", "r²SCAN+rVV10": {"program": "VASP, shifted towards our DFT code", "charge": 2, "energy_eV": 1.48}, "HSE06": {"program": "our DFT code", "charge": 2, "energy_eV": 1.46, "by_charge_with_fermi_level_at_valence_band_top_eV": {"+2": 0.74, "0": 1.5}}, "rev-vdW-DF2": {"program": "VASP, shifted towards our DFT code", "charge": 0, "energy_eV": 1.43}, "agreement": {"on_the_sign": "they agree", "spread_eV": 0.05, "spread_as_percent_of_the_mean_size": 3}}, "explaining_quantities": {"about": "These are for the first supercell, and the charges that came out stable, except those whose energy is only an estimate. Each functional relaxes from the last one's structure, and stops once it's predicted to gain under 8 meV more (16 in r²SCAN, after its first step), so distances may be a few hundredths of an Å off its own minimum, or still the last one's. One k-point can split bonds that should be equal, by as much as 6% for a soft centre in a narrow gap, and so a splitting of that size doesn't show a real distortion. A guest's move off its site may be false too. Orbitals are Kohn–Sham ones at the supercell's one k-point, which misses the band edges, and count from that functional's own valence-band top with no correction for the cell's charge, so they aren't transition levels. The nearest atoms needn't all be bonded.", "host_band_edges_on_r²SCAN+rVV10's_structure_with_the_mean_potentials_aligned": {"r²SCAN+rVV10": {"valence_band_top_eV": 0.0, "conduction_band_bottom_eV": 0.52}, "HSE06": {"valence_band_top_eV": -0.11, "conduction_band_bottom_eV": 0.61}}, "host_static_permittivity_in_r²SCAN_principal_values": [39.2, 105.8, 105.8], "r²SCAN+rVV10": {"moments_and_shares": "within VASP's atomic spheres", "by_charge": {"+2": {"nearest_atoms_Å": {"Ge": [2.49, 2.95, 3.08, 3.1], "Te": [2.61, 2.62, 2.71]}, "largest_move_of_a_host_atom_Å": 0.53, "the_cell's_moment_μB": 0, "highest_filled_orbital": {"eV": -0.46, "percent_on_the_guest": 1}, "lowest_empty_orbital": {"eV": 0.58, "percent_on_the_guest": 6}}, "0": {"nearest_atoms_Å": {"Ge": [2.42], "Te": [2.64, 2.69, 2.72]}, "largest_move_of_a_host_atom_Å": 1.69, "the_cell's_moment_μB": 0, "highest_filled_orbital": {"eV": -0.32, "percent_on_the_guest": 3}, "lowest_empty_orbital": {"eV": 0.59, "percent_on_the_guest": 1}}}}, "HSE06": {"moments_and_shares": "Hirshfeld's and Voronoi's, in our DFT code", "by_charge": {"+2": {"nearest_atoms_Å": {"Ge": [2.5, 2.99, 3.09, 3.09], "Te": [2.63, 2.63, 2.7]}, "largest_move_of_a_host_atom_Å": 0.55, "the_cell's_moment_μB": 0, "highest_filled_orbital": {"eV": -0.53, "percent_on_the_guest": 1}, "lowest_empty_orbital": {"eV": 0.82, "percent_on_the_guest": 4}}, "0": {"nearest_atoms_Å": {"Ge": [2.44], "Te": [2.66, 2.7, 2.74]}, "largest_move_of_a_host_atom_Å": 1.7, "the_cell's_moment_μB": 0, "highest_filled_orbital": {"eV": -0.37, "percent_on_the_guest": 3}, "lowest_empty_orbital": {"eV": 0.83, "percent_on_the_guest": 2}}}}, "DD-RSH-CAM": {"moments_and_shares": "Hirshfeld's and Voronoi's, in our DFT code", "by_charge": {"+2": {"nearest_atoms_Å": {"Ge": [2.52, 2.98, 3.08, 3.09], "Te": [2.65, 2.66, 2.73]}, "largest_move_of_a_host_atom_Å": 0.55, "the_cell's_moment_μB": 0, "highest_filled_orbital": {"eV": -0.51, "percent_on_the_guest": 1}, "lowest_empty_orbital": {"eV": 0.63, "percent_on_the_guest": 4}}, "0": {"nearest_atoms_Å": {"Ge": [2.46], "Te": [2.69, 2.72, 2.76]}, "largest_move_of_a_host_atom_Å": 1.72, "the_cell's_moment_μB": 0, "highest_filled_orbital": {"eV": -0.35, "percent_on_the_guest": 3}, "lowest_empty_orbital": {"eV": 0.65, "percent_on_the_guest": 1}}}}}, "structure": {"host": {"relaxed_in": "r²SCAN+rVV10", "relaxed_by": "our DFT code", "cell": {"a": 4.171, "c": 10.808}, "sites": [["Ge", "3a", 0, 0, 0], ["Te", "3a", 0, 0, 0.4678]], "starting_structure": "a calculated one from the Materials Project"}, "defect_in_r²SCAN+rVV10": {"supercell_vectors_Å": [[0.0, 0.0, -10.808], [10.428, 6.021, -3.603], [0.0, -12.042, -3.603]], "the_16_nearest_atoms_from_the_guest_by_charge_Å": {"+2": [["Ge", 0.13, -2.34, 0.84], ["Te", -2.05, -0.59, -1.51], ["Te", 0.2, 0.75, 2.5], ["Te", 2.28, -0.58, -1.35], ["Ge", -2.1, 1.91, 0.83], ["Ge", 2.25, 1.89, 0.91], ["Ge", 0.06, 0.61, -3.04], ["Te", 0.14, 3.03, -1.29], ["Te", -1.96, -3.05, 2.36], ["Te", 0.12, -4.22, -1.29], ["Te", 2.25, -3.01, 2.39], ["Ge", -4.07, -1.8, 0.81], ["Ge", 2.13, -3.02, -2.83], ["Ge", 4.24, -1.77, 0.8], ["Ge", -2.0, -3.09, -2.87], ["Te", -4.03, 0.63, 2.35]], "0": [["Ge", 0.25, 2.36, -0.46], ["Te", -2.11, -0.46, 1.51], ["Te", 2.18, -0.48, 1.49], ["Te", 0.03, -1.61, -2.19], ["Ge", -2.11, -2.9, -0.01], ["Ge", 2.11, -2.96, -0.09], ["Te", -2.05, 2.01, -2.25], ["Te", -0.21, 3.17, 2.02], ["Te", 2.3, 1.98, -2.42], ["Ge", -0.04, -1.7, 3.53], ["Ge", -4.12, 0.72, -0.11], ["Ge", 4.17, 0.7, -0.06], ["Te", 0.04, -4.0, 1.51], ["Ge", -2.08, -0.44, -3.76], ["Ge", 2.09, -0.55, -3.76], ["Ge", 2.06, 1.92, 3.52]]}}}, "notes": {"on all the methods": ["Charges from +2 to 0 were calculated, in a supercell of 50 atoms whose images lie 10.8 Å apart. There, at one mean-value k-point, away from Γ, VASP relaxed 43 defect structures with PBEsol, and then, with r²SCAN+rVV10, the best at each charge that the defect held. A relaxation stops, often at its first step in the second functional, once it is predicted to gain under 4 meV more in the first or 8 meV in the second (16 after its first step), and that gain is counted. One that runs out of steps may have up to 50 meV left. The size correction (after Kumagai and Oba) uses a static permittivity of 39 to 106 by axis. Of the structures in PBEsol, 28 began from random places, at charges of +2, +1 and 0. Where PBEsol left other forms near the best there, the lowest few were relaxed in r²SCAN+rVV10 too. Last, two in PBEsol began from the best structure of a nearby charge. That stage, with its finds carried to nearby charges, lowered the first supercell's own state by 0.10 eV at +1 and 0.31 eV at 0. Since the first supercell's size can decide between close structures, three more of them, at a charge of +2, were relaxed in r²SCAN+rVV10 in a larger one too. So were two that came of relaxing a winner's structure at a nearby charge in the first supercell, at charges of +1 and 0. For the charge +2 such a structure lies 0.12 eV (16% of HSE06's gap) below the earlier choice there, and 0.03 eV below it in the first supercell. It takes that one's place in both cells. A structure that was replaced didn't go on to the hybrids, in which it could be the lower.", "Only its likeliest places and some random ones were calculated, so a lower one may have been missed.", "A guest that takes a host atom's site, and leaves that atom between the others, can count as this defect too, but the search often misses such forms. The values aren't compared with those of the two as separate defects, which may cost less.", "Only the nearest neighbours are listed, so longer bonds may be left out.", "Every value leaves out spin–orbit coupling, which in r²SCAN+rVV10 narrows the host's gap by 0.10 eV (20%).", "The host was relaxed with its symmetry kept. On a coarser k-mesh that both codes took, VASP's gap with the supercell's PAW files differs from our DFT code's in HSE06 by −0.020 eV (−2.7%), and in DD-RSH-CAM by +0.030 eV (+5.5%).", "DD-RSH-CAM's share of exact exchange comes from the electronic permittivity in r²SCAN, and wasn't made self-consistent. Fitted to the screening in the random-phase approximation on r²SCAN's bands, its inverse range is 1.21 Å⁻¹.", "The search can still miss a lower structure. In 91 settled defects of a random sample, twelve further random starting structures at each charge that they held lowered the least energy at some Fermi level by over 0.1 eV in 11, in r²SCAN's first supercell. The median of those falls was 0.4 eV (17% of the gap), and the largest 1.9 eV. Counting unstable charges too, 27 of 424 states fell by over 0.1 eV. This record's values include no such further random structures.", "At a charge of +1 and 0, the stage with random starts replaced the search's earlier state, for a gain of under 0.5 eV. That earlier state didn't go on to any larger supercell or hybrid, where it could be the lower. ", "To scale any error here, 0.1 eV is 14% of this crystal's gap in HSE06. The tests and other runs of ours that the methods' notes cite mostly used earlier builds of the programs."], "on r²SCAN+rVV10": ["Aligned by the mean electrostatic potential, HSE06's valence-band top lies 0.11 eV below r²SCAN+rVV10's, and its conduction-band bottom 0.09 eV above r²SCAN+rVV10's, whose gap is 0.52 eV with the supercell's settings. Unless it is said below, a deep level stays put while those edges move, so its depth changes by that edge's shift.", "With r²SCAN+rVV10, VASP also relaxed the states that are stable or nearly so in a larger supercell, of 100 atoms whose images lie 14.0 Å apart, and corrected them likewise. That changed their energies by −0.04 eV at +2, +0.05 eV at +1 and +0.06 eV at 0. In that cell they and the perfect crystal were last relaxed with four k-points in place of one, which by itself changed their energies by up to 0.06 eV, except that a state with a trapped or a widely spread carrier kept one, and takes that change from a state without it. One k-point had distorted the perfect crystal there, by 0.06 Å (root mean square), which the four undid. The first supercell keeps such a distortion, of 0.04 Å in r²SCAN+rVV10, so its structures are less sure. The results include those changes, while the structures are the first cell's. Any other charge takes the change of the nearest one that was repeated, or of that one's earlier structure where the larger cell chose another. Counting from the valence-band top, and with the structures that the larger cell chose, the first cell alone gave (+2/0) at 0.32 eV.", "The level (+2/0) takes more than one electron at once (negative U), and there the charge +1 lies 0.25 eV higher.", "At a charge of +2, it has 2 Ge at 2.49 to 2.95 Å and 3 Te at 2.61 to 2.71 Å. At a charge of 0, it has 1 Ge at 2.42 Å and 3 Te at 2.64 to 2.72 Å, and one Ge atom has moved 1.7 Å away from it.", "From its element at 0 K, whatever else that would form, it costs 0.98 eV less.", "The search stops at a charge of 0, though the defect may have room for more electrons. So a level may be missing, and the formation energy too high where the Fermi level is high.", "The chemical potentials rest on energies at 0 K in r²SCAN+rVV10, by our DFT code, of the elements, the host and any competing phases, each relaxed within its symmetry and searched for lower magnetic states in small cells. Those phases were picked from lists of known and predicted crystals by earlier calculations and learned potentials' estimates, so one may have been missed. Unmeasured cells that seem to be only the host with a little of the guest weren't counted."], "on HSE06": ["Our DFT code then relaxed the perfect cell and three of the defect's structures in HSE06, on the same lattice but without dispersion forces. The perfect cell's atoms moved by up to 0.01 Å, which gained 0.01 eV, and the defect's structures were given the same moves beforehand. The valence-band top and the gap of 0.72 eV are HSE06's by our DFT code for the crystal's own cell, whose atoms were relaxed likewise, but on a k-mesh and with its symmetry kept. That hardly changed the gap.", "At each structure's end our DFT code searched for a lower electronic state, with the net spin free. The atoms were held in that search, so it can miss a state that is lower only once they have moved. For the states that count it found none more than 0.03 eV lower.", "With r²SCAN+rVV10, VASP also relaxed the states that are stable or nearly so in a larger supercell, of 100 atoms whose images lie 14.0 Å apart, and corrected them likewise. That changed their energies by −0.04 eV at +2, +0.05 eV at +1 and +0.06 eV at 0. In that cell they and the perfect crystal were last relaxed with four k-points in place of one, which by itself changed their energies by up to 0.06 eV, except that a state with a trapped or a widely spread carrier kept one, and takes that change from a state without it. One k-point had distorted the perfect crystal there, by 0.06 Å (root mean square), which the four undid. The first supercell keeps such a distortion, of 0.04 Å in r²SCAN+rVV10, so its structures are less sure. HSE06 wasn't run in that cell, and its energies at those charges are given the same changes. Any other charge takes the change of the nearest one that was repeated, or of that one's earlier structure where the larger cell chose another.", "As the Fermi level rises through the gap, the defect's charge goes from +2 to 0. (+2/0) lies 0.38 eV above the valence-band top and 0.34 eV below the conduction-band bottom. It takes more than one electron at once (negative U), and there the charge +1 lies 0.20 eV higher. No negative state was found to be stable in the gap.", "Counting from the valence-band top, the study from r²SCAN+rVV10's energies, in the same gap, has (+2/0) at 0.37 eV.", "At a charge of +2, it has 2 Ge at 2.50 to 2.99 Å and 3 Te at 2.63 to 2.70 Å. At a charge of 0, it has 1 Ge at 2.44 Å and 3 Te at 2.66 to 2.74 Å, and one Ge atom has moved 1.7 Å away from it.", "The defect's own relaxation in HSE06 gained 0.02 eV at +2, 0.01 eV at +1 and 0.02 eV at 0.", "The following capture's numbers are only for information, and aren't settled, since one of its two states isn't counted as stable. At a charge of +1 the defect can capture an electron from the conduction-band bottom, which frees 0.54 eV. The atoms then rearrange, by 21.2 amu^½ Å in mass-weighted distance, and give 0.52 eV to phonons, so the emission peaks at 0.02 eV. An atom moves by 1.5 Å or more, even to the nearest copy of the final structure. Any error in HSE06's gap passes into these energies. So this capture's relaxation may include a step from one well to another, which one pair of parabolas doesn't describe, and no phonon energy, Huang–Rhys factor, barrier or width is given. The two charges' structures weren't found in matching places and orientations, and copies that are alike in the crystal can differ in energy in this supercell at its one k-point. So the final state was relaxed again from its copy nearest the initial structure, and ended 0.07 eV lower. The relaxation above is to the state as first found, and is unsure by at least that difference, which is 13% of it. This capture is at the level (+1/0), 0.18 eV above the valence-band top and 0.54 eV below the conduction-band bottom. That isn't among the levels above, since the state at a charge of +1 misses being stable by 0.20 eV where it comes nearest. In that state, with one unpaired electron and 31% of the atoms' spin on two Ge, it has 1 Ge at 2.41 Å and 3 Te at 2.62 Å, and one Ge atom has moved 1.1 Å away from it.", "The search stops at a charge of 0, though the defect may have room for more electrons. So a level may be missing where the Fermi level is high."], "on DD-RSH-CAM": ["Our DFT code then relaxed the perfect cell and three of the defect's structures in DD-RSH-CAM, on the same lattice but without dispersion forces. The perfect cell's atoms moved by up to 0.01 Å, which gained 0.01 eV, and the defect's structures were given the same moves beforehand. The valence-band top and the gap of 0.54 eV are DD-RSH-CAM's by our DFT code for the crystal's own cell, whose atoms were relaxed likewise, but on a k-mesh and with its symmetry kept. That narrowed the gap by 0.01 eV. DD-RSH-CAM's share of exact exchange falls from 100% at short range to 3% at long range, which is the inverse of the crystal's electronic permittivity, and is half way between at 0.4 Å.", "At each structure's end our DFT code searched for a lower electronic state, with the net spin free. The atoms were held in that search, so it can miss a state that is lower only once they have moved. For the states that count it found none more than 0.03 eV lower.", "With r²SCAN+rVV10, VASP also relaxed the states that are stable or nearly so in a larger supercell, of 100 atoms whose images lie 14.0 Å apart, and corrected them likewise. That changed their energies by −0.04 eV at +2, +0.05 eV at +1 and +0.06 eV at 0. In that cell they and the perfect crystal were last relaxed with four k-points in place of one, which by itself changed their energies by up to 0.06 eV, except that a state with a trapped or a widely spread carrier kept one, and takes that change from a state without it. One k-point had distorted the perfect crystal there, by 0.06 Å (root mean square), which the four undid. The first supercell keeps such a distortion, of 0.04 Å in r²SCAN+rVV10, so its structures are less sure. DD-RSH-CAM wasn't run in that cell, and its energies at those charges are given the same changes. Any other charge takes the change of the nearest one that was repeated, or of that one's earlier structure where the larger cell chose another.", "As the Fermi level rises through the gap, the defect's charge goes from +2 to 0. (+2/0) lies 0.27 eV above the valence-band top and 0.26 eV below the conduction-band bottom. It takes more than one electron at once (negative U), and there the charge +1 lies 0.25 eV higher. No negative state was found to be stable in the gap.", "Counting from the valence-band top, the study from r²SCAN+rVV10's energies, in HSE06's gap of 0.7 eV, has (+2/0) at 0.37 eV. That puts (+2/0) 0.35 eV below HSE06's conduction-band bottom.", "At a charge of +2, it has 2 Ge at 2.52 to 2.98 Å and 3 Te at 2.65 to 2.73 Å. At a charge of 0, it has 1 Ge at 2.46 Å and 3 Te at 2.69 to 2.76 Å, and one Ge atom has moved 1.7 Å away from it.", "The defect's own relaxation in DD-RSH-CAM gained 0.03 eV at +2, 0.04 eV at +1 and 0.03 eV at 0.", "That near the valence-band top, and at so high a charge, (+2/0) may not lie in the gap at all, given the error of the correction for the cell's size. The search stops at a charge of 0, though the defect may have room for more electrons. So a level may be missing where the Fermi level is high."]}, "run_times": ["HSE06 single point, with a search for lower states, in our DFT code, 2 runs (50 to 51 atoms): 8 to 18 s each on one H200.", "HSE06 relaxation, with a search for lower states, in our DFT code, 3 runs (50 to 51 atoms): 9 to 16 s each on one H200.", "HSE06 band edges of the host in our DFT code (2 atoms): 6 s on 16 vCPUs (AMD EPYC).", "HSE06 relaxation of the host's own cell in our DFT code (2 atoms): 12 s on 8 vCPUs (AMD EPYC).", "HSE06 band edges of the host in our DFT code (2 atoms): 37 s on 8 vCPUs (Intel Xeon).", "HSE06 relaxation, with a search for lower states, in our DFT code, 2 runs (51 atoms): 573 to 818 s each on 8 vCPUs (Intel Xeon).", "DD-RSH-CAM single point, with a search for lower states, in our DFT code (50 atoms): 15 s on one H200.", "DD-RSH-CAM relaxation, with a search for lower states, in our DFT code, 3 runs (50 to 51 atoms): 11 to 20 s each on one H200.", "DD-RSH-CAM band edges of the host in our DFT code (2 atoms): 9 s on 16 vCPUs (AMD EPYC).", "DD-RSH-CAM relaxation of the host's own cell in our DFT code (2 atoms): 9 s on 8 vCPUs (AMD EPYC).", "DD-RSH-CAM band edges of the host in our DFT code (2 atoms): 42 s on 8 vCPUs (Intel Xeon).", "DD-RSH-CAM relaxation, with a search for lower states, in our DFT code (51 atoms): 792 s on 8 vCPUs (Intel Xeon).", "HSE06 single point of a reference in our DFT code (2 atoms): 15 s on 8 vCPUs (AMD EPYC).", "r²SCAN+rVV10 single point, with a search for lower states, in our DFT code, 3 runs (50 to 51 atoms): 36 to 139 s each on 8 vCPUs (AMD EPYC, Intel Xeon).", "r²SCAN+rVV10 single point of a reference in our DFT code (2 atoms): 6 s on 8 vCPUs (AMD EPYC)."]}